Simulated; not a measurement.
{"formula": "C16H12CoN8", "space_group": "P-1", "property": "electric field gradients and quadrupole couplings", "method": {"name": "r²SCAN+rVV10", "program": "dft", "known_error": "In our tests on 74 crystals, none a known magnet or with a U, 83 quadrupole couplings lay typically 10% from the measured ones, but small ones can be far off, and in four salts with nearly degenerate d orbitals Fe's Mössbauer splittings were mostly 1.6 to 3 times too large."}, "notes": ["The gradients are for atoms at rest. Vzz is the tensor's principal value of largest size. A coupling is the size of eQVzz/h, for the isotope's tabulated quadrupole moment Q (Stone, IAEA, INDC(NDS)-0833, 2021). A site's number counts its element's sites in the structure's order.", "The gradients are those of the magnetic state, whose order, uneven filling of the orbitals or slight distortion can give a site a gradient or an asymmetry that the structure's symmetry forbids. Where it makes a site's atoms differ, the largest is given. An NQR line leaves out the hyperfine field of that order, which would split it.", "Our tests had no ²H, and no ¹⁴N in a molecule. Where water or a CH₃, NH₃ or NH₄ group turns, a measured coupling is an average, and can be far smaller.", "The remaining notes are on the crystal's structure and ground state.", "Without a U, the gap in r²SCAN+rVV10 of a compound with moments on an open d shell can be several times too narrow.", "r²SCAN+rVV10 can choose the wrong magnetic order, or give one to a crystal that really has none."], "caution": "Some of these results are doubtful; see the notes after them.", "structure": {"cell": {"a": 6.969, "b": 7.297, "c": 9.176, "alpha": 76.49, "beta": 69.9, "gamma": 62.5}, "sites": [["Co", "1a", 0, 0, 0], ["C", "2i", 0.0099, 0.4232, 0.4545], ["C", "2i", 0.0577, 0.1118, 0.2922], ["C", "2i", 0.1448, 0.7842, 0.6004], ["C", "2i", 0.1681, 0.6312, 0.522], ["C", "2i", 0.2083, 0.3231, 0.3407], ["C", "2i", 0.2321, 0.1719, 0.26], ["C", "2i", 0.283, 0.2707, 0.8738], ["C", "2i", 0.3217, 0.5516, 0.8991], ["N", "2i", 0.0846, 0.9493, 0.2175], ["N", "2i", 0.1943, 0.1622, 0.8906], ["N", "2i", 0.2647, 0.7139, 0.9392], ["N", "2i", 0.4034, 0.3731, 0.8464], ["H", "2i", 0.0115, 0.1257, 0.7137], ["H", "2i", 0.2477, 0.8416, 0.1907], ["H", "2i", 0.2832, 0.8279, 0.5751], ["H", "2i", 0.3277, 0.5581, 0.4378], ["H", "2i", 0.3508, 0.3603, 0.3137], ["H", "2i", 0.3901, 0.0972, 0.1747]], "relaxed_in": "r²SCAN+rVV10", "starting_structure": "a measured one from the Crystallography Open Database"}, "values": {"sites": {"Co": {"Vzz_1e21_V_per_m2": -22.1, "asymmetry": 0.02, "Vzz_axis": "towards a neighbouring N", "isotope": "59Co", "quadrupole_coupling_size_MHz": 225, "highest_NQR_line_MHz": 48.2}, "C1": {"Vzz_1e21_V_per_m2": 2.27, "asymmetry": 0.44}, "C2": {"Vzz_1e21_V_per_m2": -2.92, "asymmetry": 0.38}, "C3": {"Vzz_1e21_V_per_m2": 2.17, "asymmetry": 0.32}, "C4": {"Vzz_1e21_V_per_m2": 2.72, "asymmetry": 0.08}, "C5": {"Vzz_1e21_V_per_m2": 2.86, "asymmetry": 0.08}, "C6": {"Vzz_1e21_V_per_m2": 2.39, "asymmetry": 0.2}, "C7": {"Vzz_1e21_V_per_m2": -2.69, "asymmetry": 0.14}, "C8": {"Vzz_1e21_V_per_m2": -2.56, "asymmetry": 0.14}, "N1": {"Vzz_1e21_V_per_m2": -6.43, "asymmetry": 0.37, "isotope": "14N", "quadrupole_coupling_size_MHz": 3.18, "highest_NQR_line_MHz": 2.68}, "N2": {"Vzz_1e21_V_per_m2": 2.55, "asymmetry": 0.96, "isotope": "14N", "quadrupole_coupling_size_MHz": 1.26, "highest_NQR_line_MHz": 1.25}, "N3": {"Vzz_1e21_V_per_m2": -3.01, "asymmetry": 0.77, "isotope": "14N", "quadrupole_coupling_size_MHz": 1.49, "highest_NQR_line_MHz": 1.4}, "N4": {"Vzz_1e21_V_per_m2": 7.92, "asymmetry": 0.44, "isotope": "14N", "quadrupole_coupling_size_MHz": 3.92, "highest_NQR_line_MHz": 3.37}, "H1": {"Vzz_1e21_V_per_m2": 3.52, "asymmetry": 0.12, "isotope": "2H", "quadrupole_coupling_size_MHz": 0.243, "highest_NQR_line_MHz": 0.19}, "H2": {"Vzz_1e21_V_per_m2": 3.22, "asymmetry": 0.14, "isotope": "2H", "quadrupole_coupling_size_MHz": 0.223, "highest_NQR_line_MHz": 0.175}, "H3": {"Vzz_1e21_V_per_m2": 2.86, "asymmetry": 0.08, "isotope": "2H", "quadrupole_coupling_size_MHz": 0.198, "highest_NQR_line_MHz": 0.152}, "H4": {"Vzz_1e21_V_per_m2": 2.88, "asymmetry": 0.07, "isotope": "2H", "quadrupole_coupling_size_MHz": 0.199, "highest_NQR_line_MHz": 0.153}, "H5": {"Vzz_1e21_V_per_m2": 2.93, "asymmetry": 0.07, "isotope": "2H", "quadrupole_coupling_size_MHz": 0.202, "highest_NQR_line_MHz": 0.155}, "H6": {"Vzz_1e21_V_per_m2": 2.85, "asymmetry": 0.07, "isotope": "2H", "quadrupole_coupling_size_MHz": 0.197, "highest_NQR_line_MHz": 0.151}}}, "ground_state": {"method": "r²SCAN+rVV10", "program": "dft", "energy_above_hull_meV_per_atom": 222, "magnetic_order": "antiferromagnetic"}, "notes_on_the_results": {"notes": ["By Löwdin's projections, Co's d orbitals hold 7.27 electrons, and dxy + dx²−y² − (dxz + dyz)/2 − dz² is −0.82, with z along the axis of Vzz. These counts move charge from anions to cations, so they compare only between sites with like neighbours, and to about 0.03 electron. A positive imbalance makes Vzz more positive, but uneven p orbitals, which aren't counted, often outweigh it.", "Where the asymmetry is near 1, Vzz's sign and axis say little.", "The remaining notes are on the crystal's structure and ground state.", "Its volume ends 6% smaller than in the measured structure from which it began. The calculation leaves out thermal and zero-point expansion."]}, "run_times": {"this_property": ["r²SCAN+rVV10 single point with electric field gradients (74 atoms, 60 k-points, spin-polarised): 2.5 min on 16 vCPUs (AMD EPYC).", "r²SCAN+rVV10 single point (74 atoms, 60 k-points, spin-polarised): 2.3 min on 16 vCPUs (AMD EPYC).", "Together these used 77 vCPU-minutes."]}}